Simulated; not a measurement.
{"formula": "Zn2GaPN4", "space_group": "I-4", "property": "infrared spectrum", "method": {"name": "r²SCAN, from the harmonic vibrations at Γ and the Born charges", "program": "dft", "known_error": "In our tests of r²SCAN on 200 measured infrared and Raman lines of 41 crystals, half of the frequencies were within 1.6% and nine in ten within 7%, soft ones worst, but no intensity was compared with a measurement."}, "notes": ["By symmetry, the optical modes are 3A, seen in Raman spectra alone; and 6B + 6E, seen in both Raman and infrared spectra.", "The lines are at their harmonic, transverse frequencies. Stability away from Γ wasn't calculated. Only some are described one by one, mostly the strongest. Intensities are areas, averaged over directions and for a mole of the formula as it's written. A relative one has the largest as 100, and is null where symmetry forbids the line. Brackets give the direction of the field that is absorbed. Only the main shares of the kinetic energy are given. A line with no motion named may still stretch bonds.", "The remaining notes are on the crystal's structure and ground state.", "The gap in r²SCAN is typically 20 to 30% too narrow, by our tests."], "caution": "Some of these results are doubtful; see the notes after them.", "values": {"infrared_active_lines": 12, "strongest_line_cm-1": 855, "its_intensity_km_per_mol": 2300, "total_intensity_km_per_mol": 7882, "highest_polar_longitudinal_frequency_cm-1": 971, "lines": [{"frequency_cm-1": 175, "symmetry": "E (⊥ c)", "relative_intensity": 0, "raman_active": true, "kinetic_energy": "Zn 86%"}, {"frequency_cm-1": 354, "symmetry": "E (⊥ c)", "relative_intensity": 43, "raman_active": true, "kinetic_energy": "N 38%, P 30%, Zn 16%", "motion": "shifts PN₄ groups"}, {"frequency_cm-1": 393, "symmetry": "B (∥ c)", "relative_intensity": 28, "raman_active": true, "kinetic_energy": "N 40%, Ga 30%, P 20%", "motion": "shifts PN₄ groups"}, {"frequency_cm-1": 501, "symmetry": "E (⊥ c)", "relative_intensity": 3, "raman_active": true, "kinetic_energy": "N 88%", "motion": "turns PN₄ groups"}, {"frequency_cm-1": 607, "symmetry": "B (∥ c)", "relative_intensity": 25, "raman_active": true, "kinetic_energy": "N 64%, P 34%", "motion": "bends PN₄ groups"}, {"frequency_cm-1": 651, "symmetry": "E (⊥ c)", "relative_intensity": 82, "raman_active": true, "kinetic_energy": "N 71%, P 25%", "motion": "bends PN₄ groups"}, {"frequency_cm-1": 855, "symmetry": "E (⊥ c)", "relative_intensity": 100, "raman_active": true, "kinetic_energy": "N 74%, P 26%", "motion": "stretches P–N antisymmetrically"}, {"frequency_cm-1": 858, "symmetry": "B (∥ c)", "relative_intensity": 60, "raman_active": true, "kinetic_energy": "N 73%, P 27%", "motion": "stretches P–N antisymmetrically"}, {"frequency_cm-1": 884, "symmetry": "A", "relative_intensity": null, "raman_active": true, "kinetic_energy": "N 100%", "motion": "stretches P–N symmetrically"}], "all_absorbing_lines_cm-1": [175, 183, 196, 235, 354, 393, 501, 607, 651, 692, 855, 858], "their_relative_intensities": [0, 0, 1, 1, 43, 28, 3, 25, 82, 0, 100, 60]}, "structure": {"cell": {"a": 4.471, "c": 8.479}, "sites": [["Zn", "2a", 0, 0, 0], ["Zn", "2c", 0, 0.5, 0.25], ["Ga", "2b", 0, 0, 0.5], ["P", "2d", 0, 0.5, 0.75], ["N", "8g", 0.2047, 0.2784, 0.6363]], "relaxed_in": "r²SCAN", "starting_structure": "a calculated one from the Alexandria database"}, "ground_state": {"method": "r²SCAN", "program": "dft", "energy_above_hull_meV_per_atom": 12, "magnetic_order": "none"}, "notes_on_the_results": {"notes": ["The second strongest line, at 651 cm⁻¹, is 82% as strong as the strongest, so a small error could make them change places.", "The Born charges, as means over directions and each element's atoms, are 2.00 for Zn, 2.81 for Ga, 3.60 for P and −2.60 for N.", "The remaining notes are on the crystal's structure and ground state.", "The crystal lies 12 meV per atom above another structure of this formula, one from our own calculations in space group Pc."]}, "run_times": {"this_property": ["r²SCAN DFPT Γ-point phonons, permittivity and Born charges with their ground state (8 atoms, 5×5×5 k-mesh, 6×6×6 k-mesh for the field's response in a reduced basis): 2.2 min on 16 vCPUs (AMD EPYC)."]}}